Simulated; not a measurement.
{"formula": "Sr3Cu4Si4", "space_group": "Immm", "property": "orbital make-up of the electronic states", "method": {"name": "r²SCAN, with Löwdin's projections of the states", "program": "our DFT code", "known_error": "In our tests on 61 crystals, our DFT code and VASP agreed within 0.05 eV on a centre and 1 point on a share nine times in ten, but another choice of orbitals often changes a share by 10 to 60% of itself, and typically moves a centre by 0.1 eV, or by 0.3 for an early metal's d and 0.7 for a metal's p."}, "notes": ["Our DFT code projects the states on free atoms' orbitals, made orthogonal by Löwdin's method, and our own script averages over energy, so counts and shares are approximate.", "A shell's centre is the mean energy of the middle 80% of its filled states, over all its element's atoms, and its marks are the means around their 10% and 90% points. Its count includes its share of the bonds, so a formally empty shell has one too.", "Energies are from the Fermi level, and states are counted down to −12 eV, or −17 for Si 3p. A shell may have gaps between its marks, so its centre is a mean and needn't be a level. Weight in a distant band can pull a mark far out, and the centre too.", "Densities of states are of both spins, and are converged to about 5%, except beside narrow peaks and in dips. Those at the Fermi level are averaged over about 0.1 eV, so beside a steep edge they take in its tail.", "The rest of the states lies in shells that aren't named, such as most elements' outer s, or in no orbital, as between the atoms. Most metals' empty p shells aren't projected on, so their neighbours' counts and shares take in part of that weight.", "The empty d shell of Sr is projected on for the shares, and not for the counts.", "The d shell of Sr is wide enough to take in part of the neighbours' states, so its weight at the Fermi level can be too high."], "values": {"filled_shells": {"Cu 3d": {"electrons_per_atom": 9.7, "centre_eV": -3.29, "lower_mark_eV": -4.1, "upper_mark_eV": -2.4}, "Si 3p": {"electrons_per_atom": 3.6, "centre_eV": -2.42, "lower_mark_eV": -5.0, "upper_mark_eV": -0.4}}, "states_at_the_fermi_level_per_eV_per_atom": 0.43, "mean_states_per_eV_per_atom_in_ranges_from_the_fermi_level": {"−1.5 to 0 eV": 0.52, "−0.3 to 0 eV": 0.44, "0 to 0.3 eV": 0.42, "0 to 1.5 eV": 0.34}, "shares_at_the_fermi_level_percent": {"Si 3p": 50, "Sr 4d": 27, "Cu 3d": 12, "the rest": 11}, "states_at_the_fermi_level_per_eV_per_atom_of_its_element": {"Sr 4d": 0.43, "Cu 3d": 0.14, "Si 3p": 0.58}}, "structure": {"cell": {"a": 4.201, "b": 4.368, "c": 23.906}, "sites": [["Sr", "2a", 0, 0, 0], ["Sr", "4j", 0.5, 0, 0.1503], ["Cu", "4i", 0, 0, 0.2493], ["Cu", "4j", 0.5, 0, 0.401], ["Si", "4i", 0, 0, 0.4501], ["Si", "4j", 0.5, 0, 0.2999]], "relaxed_in": "r²SCAN", "starting_structure": "a calculated one from the Alexandria database"}, "ground_state": {"method": "r²SCAN", "program": "our DFT code", "energy_above_hull_meV_per_atom": 42, "magnetic_order": "none"}, "notes_on_the_results": {"notes": ["Within 1.5 eV of the Fermi level the density of states, per eV and atom and averaged over about 0.1 eV, is highest (0.59) at −0.95 eV. Within 1.5 eV of the Fermi level it is lowest (0.27) at +0.85 eV."]}, "run_times": {"this_property": ["Our DFT code, r²SCAN single point with density of states, 2 runs (11 atoms, 9×9×9 k-mesh, 16×16×16 k-mesh for the density of states): 61 to 69 s each on 16 vCPUs (AMD EPYC).", "Of these, the runs added for the analysis of the shells (methods run: r²SCAN) used 16 vCPU-minutes.", "Of these, the runs added for the analysis of the Fermi level (methods run: r²SCAN) used 18 vCPU-minutes.", "A calculation may also rest on runs that weren't added for it."]}}